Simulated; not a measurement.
{"formula": "Fe2SbCl8", "space_group": "C2/m", "property": "magnetic ground state among collinear orders", "method": {"name": "r²SCAN+U+rVV10 (U = 2.5 eV on Fe)", "program": "dft", "known_error": "On oxides and halides with a U in our tests, it told rightly whether a magnet has a net moment or is an antiferromagnet in 158 of 184, missed measured ordered moments by 0.3 μB on average, and gave an order to 10 of 11 that really have none. Its competing phases and elements may have used any of our builds. Put on one zero, their energies agreed within 0.13 meV per atom in nine of ten, but about one magnetic run in fifty ended in another state."}, "notes": ["The moments are spins alone, and a site's is that within a sphere whose radius is about 0.4 of its atom's shortest bond.", "A label such as Cl1 counts that element's sites, in the structure's order.", "The values with spin–orbit coupling rest on a further run, with no atom moved and the spins started along c. All the others leave it out.", "In our tests on five chlorides and bromides, the gap in r²SCAN with a U was up to 1.5 eV too narrow."], "caution": "Some of these results are doubtful; see the notes after them.", "structure": {"cell": {"a": 12.993, "b": 7.312, "c": 6.219, "beta": 94.71}, "sites": [["Fe", "4i", 0.1872, 0, 0.6125], ["Sb", "2a", 0, 0, 0], ["Cl", "4i", 0.1768, 0, 0.2422], ["Cl", "4i", 0.3485, 0, 0.7358], ["Cl", "8j", 0.0874, 0.2295, 0.749]], "relaxed_in": "r²SCAN+U+rVV10 (U = 2.5 eV on Fe)", "starting_structure": "a calculated one from the Alexandria database"}, "values": {"magnetic_order": "antiferromagnetic", "kind_of_order_is_decided_in_this_method": true, "net_moment_μB_per_formula_unit": 0.0, "site_moments_μB": {"Fe": [3.59, -3.59], "Sb": [0.04, -0.04], "Cl1": [0.04, -0.04], "Cl2": [0.11, -0.11], "Cl3": [0.11, -0.11]}, "with_spin_orbit": {"sizes_of_spin_moments_μB": {"Fe": 3.59}}, "without_it_on_the_same_k_points": {"sizes_of_spin_moments_μB": {"Fe": 3.59}}, "list_of_orders": [{"order": "the ground state's order (spins opposed in none of the Fe–Fe pairs at 4.29 Å, all at 4.95 Å and all at 6.16 Å)", "energy_meV_per_magnetic_atom": -14.4}, {"order": "spins opposed in half of the Fe–Fe pairs at 4.29 Å, all at 4.95 Å and half at 6.16 Å", "energy_meV_per_magnetic_atom": -14.2}, {"order": "spins opposed in all of the Fe–Fe pairs at 4.29 Å, all at 4.95 Å and none at 6.16 Å", "energy_meV_per_magnetic_atom": -13.5}, {"order": "spins opposed in all of the Fe–Fe pairs at 4.29 Å, none at 4.95 Å and all at 6.16 Å", "energy_meV_per_magnetic_atom": -3.9}, {"order": "parallel spins", "energy_meV_per_magnetic_atom": 0}]}, "ground_state": {"method": "r²SCAN+U+rVV10", "program": "dft", "energy_above_hull_meV_per_atom": 129}, "notes_on_the_results": {"notes": ["By their coarse meshes of k-points, the list's energies can be several meV off.", "Spins are parallel out to 4.29 Å, and opposed in all of the Fe–Fe pairs at 4.95 Å and in all at 6.16 Å.", "This is the lowest state found from 18 collinear starts. The list's distances and energies, per Fe, are from rougher runs with fewer k-points, on the structure relaxed from parallel spins. With the two compared states relaxed and with the full k-points, this state lies 15.2 meV per Fe below parallel spins. The list leaves out further states, from −2.3 up.", "The electrons with a U may settle in several states, and this is the lowest that a search found in this cell."]}}